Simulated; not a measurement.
{"series": "Permittivity and gap: perovskite SrTiO₃ with n times 2 Al for Ti and 1 O vacancy, in the lowest arrangement found, stress-free", "what_changes": "the share", "about": "These values are gathered from the members' own records, and the series may have further members that aren't given here. A pair of members is compared in the methods that have both. The methods disagree on it if two put it in opposite orders, each by more than any stated margin, and it's otherwise too close to tell if one is within that margin. Signs are counted likewise. A percentage is null where the mean size is within the margin. Agreement between methods doesn't show that they're right.", "quantities": [{"quantity": "1000 over the mean static permittivity"}, {"quantity": "the permittivity between fields of ±1 MV/cm along the most polarisable axis", "methods_and_checks": [{"for": ["n = 0"], "about": "DFT in VASP at 0 K, in small ordered cells, from structures that the learned potential PET-MAD proposed. Each functional has its own relaxations. Of the checks against measurements that bear on such cells, r²SCAN+rVV10 passed none and missed 1, as the members' records say."}, {"for": ["n = 1 in 8 formula units, Sr₈Ti₆Al₂O₂₃", "n = 1 in 4 formula units, Sr₄Ti₂Al₂O₁₁"], "about": "DFT in VASP at 0 K, in small ordered cells, from structures that the learned potential PET-MAD proposed. Each functional has its own relaxations. Of the checks against measurements that bear on such cells, r²SCAN+rVV10 passed none and missed 1, as the members' records say. A doped cell is one arrangement in one shape of cell, either of which can decide the sign of a change."}], "members": [{"member": "n = 0", "note": "The field switches it in r²SCAN+rVV10 and PBEsol. Its own record lists a doubt.", "r²SCAN+rVV10": 239.0, "LDA": 195.0}, {"member": "n = 1 in 8 formula units, Sr₈Ti₆Al₂O₂₃", "note": "As the cell repeats, its added Al atoms form endless rows of sites under 4 Å apart. Its own record lists a doubt.", "r²SCAN+rVV10": 153.0, "LDA": 138.0}, {"member": "n = 1 in 4 formula units, Sr₄Ti₂Al₂O₁₁", "note": "As the cell repeats, its added Al atoms form endless rows of sites under 4 Å apart.", "r²SCAN+rVV10": 66.6, "LDA": 60.1}], "agreement": {"margin": 5.8, "all methods": {"on_each_member's_sign": {"agree": 3, "disagree": 0}, "on_each_pair's_order": {"agree": 3, "disagree": 0}}, "LDA against r²SCAN+rVV10": {"on_each_member's_sign": {"agree": 3, "disagree": 0}, "on_each_pair's_order": {"agree": 3, "disagree": 0}, "mean_difference": -21.8, "mean_absolute_difference_as_percent_of_the_mean_size": 14.3, "mean_absolute_difference_in_changes_between_members_as_percent_of_their_mean_size": 21.8}}}, {"quantity": "the gap, in eV", "methods_and_checks": [{"for": ["n = 0"], "about": "DFT in VASP at 0 K, in small ordered cells, from structures that the learned potential PET-MAD proposed. Each functional has its own relaxations, but for the hybrids and any G₀W₀, which are on the r²SCAN+rVV10 structures. Of the checks against measurements that bear on such cells, HSE06 passed 1 and missed none, as the members' records say."}, {"for": ["n = 1 in 8 formula units, Sr₈Ti₆Al₂O₂₃", "n = 1 in 4 formula units, Sr₄Ti₂Al₂O₁₁"], "about": "DFT in VASP at 0 K, in small ordered cells, from structures that the learned potential PET-MAD proposed. Each functional has its own relaxations, but for the hybrids and any G₀W₀, which are on the r²SCAN+rVV10 structures. Of the checks against measurements that bear on such cells, HSE06 passed 1 and missed none, as the members' records say. A doped cell is one arrangement in one shape of cell, either of which can decide the sign of a change."}], "members": [{"member": "n = 0", "note": "Its own record lists a doubt.", "r²SCAN+rVV10": 2.38, "LDA": 1.98, "HSE06": 3.49, "dielectric-dependent hybrid": 3.42}, {"member": "n = 1 in 8 formula units, Sr₈Ti₆Al₂O₂₃", "note": "As the cell repeats, its added Al atoms form endless rows of sites under 4 Å apart. Its own record lists a doubt.", "r²SCAN+rVV10": 2.03, "LDA": 1.71, "HSE06": 3.16, "dielectric-dependent hybrid": 3.25}, {"member": "n = 1 in 4 formula units, Sr₄Ti₂Al₂O₁₁", "note": "As the cell repeats, its added Al atoms form endless rows of sites under 4 Å apart.", "r²SCAN+rVV10": 2.51, "LDA": 2.19, "HSE06": 3.73, "dielectric-dependent hybrid": 4.07}], "agreement": {"margin": 0.02, "all methods": {"on_each_member's_sign": {"agree": 3, "disagree": 0}, "on_each_pair's_order": {"agree": 3, "disagree": 0}}, "LDA against r²SCAN+rVV10": {"on_each_member's_sign": {"agree": 3, "disagree": 0}, "on_each_pair's_order": {"agree": 3, "disagree": 0}, "mean_difference": -0.347, "mean_absolute_difference_as_percent_of_the_mean_size": 15.0, "mean_absolute_difference_in_changes_between_members_as_percent_of_their_mean_size": 16.7}, "HSE06 against r²SCAN+rVV10": {"on_each_member's_sign": {"agree": 3, "disagree": 0}, "on_each_pair's_order": {"agree": 3, "disagree": 0}, "mean_difference": 1.15, "mean_absolute_difference_as_percent_of_the_mean_size": 50.0, "mean_absolute_difference_in_changes_between_members_as_percent_of_their_mean_size": 22.9}, "dielectric-dependent hybrid against r²SCAN+rVV10": {"on_each_member's_sign": {"agree": 3, "disagree": 0}, "on_each_pair's_order": {"agree": 3, "disagree": 0}, "mean_difference": 1.27, "mean_absolute_difference_as_percent_of_the_mean_size": 55.2, "mean_absolute_difference_in_changes_between_members_as_percent_of_their_mean_size": 108.3}}}]}